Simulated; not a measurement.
{"formula": "CeY2Pb7", "space_group": "Cmmm", "property": "electric field gradients and quadrupole couplings", "method": {"name": "r²SCAN", "program": "dft", "known_error": "In our tests on 74 crystals, none a known magnet or with a U, 83 quadrupole couplings lay typically 10% from the measured ones, but small ones can be far off, and in four salts with nearly degenerate d orbitals Fe's Mössbauer splittings were mostly 1.6 to 3 times too large."}, "notes": ["The gradients are for atoms at rest. Vzz is the tensor's principal value of largest size. A site's number counts its element's sites in the structure's order.", "Spin–orbit coupling is left out, which can move the gradients at and beside Ce and Pb. In our tests it moved some heavy elements' by next to nothing, and Bi's in Bi₂Se₃ by over half.", "We haven't compared a gradient at Pb1, Pb2, Pb3 and Pb4 with measurement, so the known error doesn't cover it.", "The gradients are those of the magnetic state, whose order, uneven filling of the orbitals or slight distortion can give a site a gradient or an asymmetry that the structure's symmetry forbids. Where it makes a site's atoms differ, the largest is given.", "The remaining notes are on the crystal's structure and ground state.", "r²SCAN leaves the 4f electron of trivalent Ce at the Fermi level, which can make an insulator a metal. A partly filled 4f shell has several states in r²SCAN, and a calculation can end in one that is up to 0.1 eV per atom above the lowest.", "r²SCAN can give a metal moments that are too large, or that the real one lacks, and can choose the wrong order."], "caution": "Some of these results are doubtful; see the notes after them.", "structure": {"cell": {"a": 4.714, "b": 25.991, "c": 4.706}, "sites": [["Ce", "2a", 0, 0, 0], ["Y", "4i", 0, 0.1883, 0], ["Pb", "2c", 0.5, 0, 0.5], ["Pb", "4i", 0, 0.402, 0], ["Pb", "4j", 0, 0.0992, 0.5], ["Pb", "4j", 0, 0.2923, 0.5]], "relaxed_in": "r²SCAN", "starting_structure": "a calculated one from the Open Quantum Materials Database"}, "values": {"sites": {"Ce": {"Vzz_1e21_V_per_m2": null}, "Y": {"Vzz_1e21_V_per_m2": null}, "Pb1": {"Vzz_1e21_V_per_m2": 51.0, "asymmetry": 0.08, "Vzz_axis": "along b"}, "Pb2": {"Vzz_1e21_V_per_m2": 39.7, "asymmetry": 0.27, "Vzz_axis": "along c"}, "Pb3": {"Vzz_1e21_V_per_m2": 37.8, "asymmetry": 0.13, "Vzz_axis": "along a"}, "Pb4": {"Vzz_1e21_V_per_m2": 40.3, "asymmetry": 0.67, "Vzz_axis": "along b"}}}, "ground_state": {"method": "r²SCAN", "program": "dft", "energy_above_hull_meV_per_atom": 0, "magnetic_order": "ferromagnetic", "kind_of_order_is_decided_in_this_method": false}, "notes_on_the_results": {"notes": ["In 10²¹ V/m², Vzz comes out as +5.39 (asymmetry 0.01) at Ce. That isn't given as a value, since the f shell may be partly filled, and this calculation can't be relied on for which of its orbitals are filled.", "In 10²¹ V/m², Vzz comes out as +0.03 (asymmetry 0.58) at Y. That isn't given as a value, since it changes much with the k-points.", "At Pb1, a coarser mesh of k-points changes the gradient by 8%.", "At Pb3, a coarser mesh of k-points changes the gradient by 5%.", "By Löwdin's projections, Pb1's p orbital along the axis of Vzz holds 0.65 electrons, and the two across it 0.88 each on average; Pb2's p orbital along the axis of Vzz holds 0.69 electrons, and the two across it 0.90 each on average; Pb4's p orbital along the axis of Vzz holds 0.73 electrons, and the two across it 0.99 each on average. These counts move charge from anions to cations, so they compare only between sites with like neighbours, and to about 0.03 electron. In our tests such counts followed large changes of a gradient, but not always those of about 10%.", "The remaining notes are on the crystal's structure and ground state.", "The magnetic order is undecided, since the lowest states are too close to rank with confidence."]}, "run_times": {"this_property": ["r²SCAN single point with electric field gradients, 4 runs (10 atoms, spin-polarised): from 4.1 min to 9.8 min (both of those: 630 k-points) on 16 vCPUs, summing to 29 min.", "r²SCAN single point (10 atoms, 480 k-points, spin-polarised): 2.9 min on 16 vCPUs (Intel Xeon).", "Together these used 8.4 vCPU-hours."]}}